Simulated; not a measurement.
{"material": "amorphous Ti₄₄Si₂₉Ta₂₇ oxide", "family": "optical oxide films and glasses", "design": {"base": "Ti", "second": "Si", "second_percent": 29, "third": "Ta", "third_percent": 27, "fourth": null, "fourth_percent": 0}, "nominal_atomic_percent": {"O": 68.1, "Si": 9.25, "Ta": 8.61, "Ti": 14.04}, "method": "One cell of this glass, which learned potentials quenched from the melt and DFT then relaxed. One cell's values scatter about the glass's. Springs kept the hot anions from pairing. So fast a quench leaves more disorder than a real glass has, and the composition may really crystallise or unmix. VASP then calculated the cells in r²SCAN+rVV10 at one k-point, without spin. A cell counts as relaxed if no force is over 0.15 eV/Å. A learned potential proposes how the ions follow a strain or a field, and directions in which it slides are pinned. That can leave one cell's modulus a fifth too high. The moduli are Voigt's averages, an upper bound. Neighbours are counted within 1.32 times the cation's usual distance to its three nearest anions, and their means are over the cations. The mean bond length averages each kind of bond's median. The formation energy is from the elements' crystals and molecules, whose runs had their own cutoff and k-meshes, with no correction. The electrons' responses are plain r²SCAN's. The spectrum is of independent electrons on a finer mesh, with the empty bands raised by HSE06's shift. Tauc's line is fitted where α is 30,000 to 200,000 per cm, and no gap is given where it ends well below the cells' lowest transitions. The index is at 633 nm, from ε∞ in a finite field, with that spectrum's dispersion.", "check_against_measurements": {"summary": "Against measurements on dense films and bulk glasses of oxides and oxynitrides, this method's mean error, and its root-mean-square error in a change, were: density 1% low and 5% (45 cases); Young's modulus 18% low and 21% (29 cases); index 1% high and 3% (34 cases); dielectric constant κ 3% low and 37% (76 cases); Tauc gap 13% low and 23% (31 cases, and 1 with no value). Over amorphous materials of all sorts, they were 1% high and 2% for 50 bond lengths, and 1% high and 13% for 53 coordination numbers. No formation energy or thermal conductivity was compared.", "properties": {"density": {"bar": "met", "least_change_taken_as_resolved": "12%"}, "Young's modulus": {"bar": "missed, with an error in a change of 21% (23% among films), against a bar of 11% and 64% for predicting no change", "least_change_taken_as_resolved": "26%"}, "refractive index": {"bar": "missed, with an error in a change of 4.1% among films, against a bar of 3.5% and 19% for predicting no change", "least_change_taken_as_resolved": "7%"}, "dielectric constant κ": {"bar": "missed, with an error in a change of 37% (45% among films), against a bar of 15% and 90% for predicting no change", "least_change_taken_as_resolved": "57%"}, "Tauc gap": {"bar": "missed, with an error in a change of 23%, against a bar of 9% and 39% for predicting no change", "least_change_taken_as_resolved": "26%"}, "mean bond length": {"bar": "missed, with an error in a change of 2.7% among films, against a bar of 2% and 22% for predicting no change", "least_change_taken_as_resolved": "4%"}, "mean coordination number": {"bar": "missed, with an error in a change of 13% (15% among films), against a bar of 10% and 69% for predicting no change", "least_change_taken_as_resolved": "17%"}}}, "atoms_in_the_cell": {"O": 66, "Si": 9, "Ta": 8, "Ti": 14}, "density_g_per_cm3": 4.31, "youngs_modulus_gpa": 90.344, "mean_coordination": 5.0, "mean_bond_length_angstrom": 1.847, "formation_energy_ev_per_atom": -3.103, "bulk_modulus_gpa": 64.484, "shear_modulus_gpa": 35.667, "failures": [], "structure_from_the_learned_potential": {"cubic_cell_side_angstrom": 10.996, "positions_angstrom": {"O": [[10.835, 4.77, 5.556], [7.637, 6.594, 2.323], [2.056, 7.923, 9.307], [3.79, 0.352, 1.405], [1.8, 3.05, 6.024], [6.121, 9.777, 7.661], [5.735, 8.865, 1.687], [3.697, 3.978, 1.189], [5.928, 1.382, 8.307], [10.025, 6.114, 1.568], [4.438, 6.675, 0.46], [5.851, 2.159, 2.356], [2.193, 5.617, 6.663], [1.508, 10.944, 6.637], [9.475, 10.355, 4.291], [4.245, 3.609, 7.021], [1.012, 6.845, 3.868], [1.777, 7.911, 6.535], [0.665, 4.345, 8.404], [3.476, 7.822, 3.222], [2.122, 10.827, 10.175], [0.565, 3.527, 3.297], [1.04, 1.037, 4.055], [8.497, 8.67, 8.593], [10.852, 9.366, 10.078], [2.349, 2.234, 8.56], [5.549, 4.403, 10.158], [10.344, 1.566, 5.775], [6.697, 10.309, 4.002], [7.32, 7.653, 6.575], [5.785, 7.853, 4.39], [5.487, 5.41, 3.072], [6.308, 2.908, 4.876], [10.521, 6.695, 7.658], [4.286, 1.965, 10.603], [1.312, 9.625, 4.123], [6.752, 6.236, 8.617], [2.765, 2.14, 2.607], [1.402, 4.959, 1.082], [4.545, 7.683, 7.979], [3.86, 10.857, 8.478], [8.616, 8.095, 0.483], [10.975, 6.156, 10.168], [3.863, 10.479, 3.849], [1.68, 9.884, 1.701], [2.942, 4.973, 3.79], [8.159, 10.345, 1.954], [8.122, 1.464, 3.57], [9.974, 7.564, 5.387], [6.055, 10.896, 10.599], [3.787, 9.136, 10.963], [6.976, 3.675, 7.62], [7.656, 2.732, 10.121], [1.175, 7.557, 1.095], [7.467, 5.8, 4.785], [10.087, 9.728, 6.902], [5.004, 0.861, 6.176], [3.125, 5.275, 9.042], [6.235, 8.331, 10.305], [8.559, 10.757, 10.399], [5.027, 6.044, 5.739], [0.04, 0.593, 8.749], [8.475, 0.71, 8.153], [9.169, 4.748, 8.738], [7.695, 3.954, 2.909], [7.975, 5.511, 10.97]], "Si": [[8.172, 10.839, 3.491], [0.391, 6.133, 0.727], [6.986, 2.589, 3.427], [5.012, 8.16, 0.37], [5.209, 0.06, 7.554], [8.568, 6.568, 1.011], [7.111, 5.412, 3.252], [10.577, 5.463, 8.762], [6.452, 6.83, 5.5]], "Ta": [[0.531, 6.557, 5.702], [2.378, 3.915, 7.66], [5.749, 2.67, 6.672], [0.049, 10.873, 5.388], [4.156, 0.102, 10.476], [1.495, 9.045, 10.697], [2.374, 0.167, 2.98], [7.385, 4.591, 9.369]], "Ti": [[9.223, 8.057, 7.043], [9.616, 10.42, 8.746], [6.328, 7.996, 8.384], [2.82, 7.113, 7.818], [1.709, 8.23, 2.98], [5.306, 9.338, 3.459], [7.402, 1.099, 9.556], [2.084, 3.996, 2.523], [1.765, 0.554, 8.346], [4.056, 5.069, 10.667], [0.316, 3.043, 5.064], [7.605, 9.585, 0.426], [4.306, 2.247, 1.443], [4.222, 6.203, 4.054]]}}, "structure_relaxed_by_dft": {"cubic_cell_side_angstrom": 10.97, "positions_angstrom": {"O": [[10.8, 4.764, 5.537], [7.62, 6.613, 2.329], [2.075, 7.925, 9.253], [3.771, 0.344, 1.409], [1.773, 3.012, 6.011], [6.133, 9.778, 7.641], [5.716, 8.843, 1.705], [3.71, 3.98, 1.229], [5.901, 1.397, 8.28], [10.014, 6.1, 1.566], [4.425, 6.645, 0.471], [5.867, 2.134, 2.335], [2.159, 5.599, 6.643], [1.525, 10.895, 6.618], [9.441, 10.298, 4.298], [4.214, 3.629, 6.957], [0.991, 6.805, 3.822], [1.835, 7.898, 6.439], [0.637, 4.297, 8.372], [3.463, 7.794, 3.218], [2.116, 10.815, 10.152], [0.539, 3.512, 3.288], [1.028, 1.031, 4.05], [8.453, 8.662, 8.576], [10.823, 9.331, 10.044], [2.372, 2.222, 8.559], [5.514, 4.376, 10.143], [10.311, 1.541, 5.765], [6.676, 10.311, 4.016], [7.306, 7.625, 6.581], [5.759, 7.856, 4.418], [5.46, 5.414, 3.075], [6.331, 2.908, 4.842], [10.565, 6.705, 7.632], [4.279, 1.968, 10.593], [1.292, 9.588, 4.109], [6.701, 6.236, 8.632], [2.774, 2.141, 2.636], [1.421, 4.926, 1.069], [4.549, 7.691, 7.935], [3.851, 10.823, 8.456], [8.606, 8.074, 0.455], [0.001, 6.139, 10.136], [3.837, 10.438, 3.88], [1.658, 9.862, 1.686], [2.915, 4.948, 3.813], [8.124, 10.3, 1.947], [8.148, 1.464, 3.522], [9.941, 7.553, 5.378], [6.051, 10.867, 10.571], [3.768, 9.111, 10.954], [6.934, 3.682, 7.616], [7.664, 2.726, 10.106], [1.205, 7.524, 1.073], [7.449, 5.788, 4.778], [10.09, 9.698, 6.918], [4.967, 0.874, 6.146], [3.107, 5.247, 9.023], [6.216, 8.32, 10.294], [8.557, 10.754, 10.38], [5.008, 6.023, 5.745], [0.04, 0.602, 8.729], [8.442, 0.699, 8.119], [9.113, 4.826, 8.682], [7.694, 3.966, 2.873], [7.941, 5.48, 0.002]], "Si": [[8.155, 10.808, 3.48], [0.406, 6.103, 0.72], [7.008, 2.591, 3.396], [4.996, 8.134, 0.39], [5.194, 0.071, 7.522], [8.552, 6.556, 1.016], [7.091, 5.415, 3.24], [10.565, 5.458, 8.728], [6.434, 6.812, 5.504]], "Ta": [[0.542, 6.539, 5.676], [2.373, 3.898, 7.641], [5.726, 2.679, 6.63], [0.057, 10.82, 5.365], [4.144, 0.103, 10.45], [1.503, 9.029, 10.67], [2.367, 0.163, 2.975], [7.351, 4.581, 9.356]], "Ti": [[9.221, 8.034, 7.033], [9.602, 10.399, 8.737], [6.34, 7.997, 8.37], [2.835, 7.115, 7.773], [1.7, 8.195, 2.961], [5.29, 9.329, 3.471], [7.384, 1.101, 9.528], [2.067, 3.971, 2.54], [1.767, 0.551, 8.314], [4.021, 5.042, 10.655], [0.282, 3.027, 5.06], [7.59, 9.56, 0.406], [4.302, 2.25, 1.458], [4.187, 6.185, 4.067]]}}, "run_times": ["melt and quench on the learned potential PET-MAD-S 1.6 (with VASP's single points, to correct its pressure), 6 runs (97 to 104 atoms): 5,312 to 11,431 s each on 4 vCPUs (AMD EPYC).", "r²SCAN+rVV10 relaxation in VASP, 6 runs (97 to 104 atoms): 574 to 7,866 s each on 16 vCPUs (AMD EPYC, Intel Xeon).", "r²SCAN response to a field in VASP, 4 runs (97 to 104 atoms): 1,781 to 2,613 s each on 16 vCPUs (AMD EPYC).", "r²SCAN+rVV10 force constants in VASP, 4 runs (97 to 104 atoms): 523 to 1,175 s each on 16 vCPUs (AMD EPYC, Intel Xeon).", "r²SCAN+rVV10 elastic constants in VASP, 5 runs (97 to 104 atoms): 698 to 1,655 s each on 16 vCPUs (AMD EPYC, Intel Xeon).", "HSE06 levels in VASP, 4 runs (97 to 104 atoms): 246 to 472 s each on 16 vCPUs (AMD EPYC).", "r²SCAN optical spectrum in VASP, 4 runs (97 to 104 atoms): 477 to 809 s each on 16 vCPUs (AMD EPYC, Intel Xeon).", "r²SCAN+rVV10 elastic constants in VASP, with no result: 1,464 s on 16 vCPUs (AMD EPYC)."]}